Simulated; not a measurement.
{"material": "amorphous Y₀.₉Ge₀.₁O₁.₅₅ on 4H-SiC", "family": "amorphous insulators on GaN and silicon carbide", "design": {"channel": "4H-SiC", "host": "Y", "guest": "Ge", "share": 0.1, "nitrogen": 0}, "what": "one cell of amorphous Y₀.₉Ge₀.₁O₁.₅₅", "formula": "Y36Ge4O62", "method": "Quenched from the melt with the learned potential PET-MAD, which also gave the vibrations, and relaxed with its cell in r²SCAN (our DFT code). The gap with vibrations is from one snapshot, so its difference from the gap at rest is noisy. A gap is at Γ. It passes over one filled level for every 20 anions, and up to as many empty ones that are spread over fewer than ten atoms. The optical permittivity is from r²SCAN in VASP.", "check_against_measurements": {"summary": "Barriers for holes were compared with 18 photoemission values from three groups, mostly of simple oxides on GaN. A change of insulator within one group's values was 0.63 eV off, against 1.03 eV for predicting no change, but among the metal oxides alone it was hardly better than predicting no change. Barriers for electrons failed the same check (1.6 eV off, no better than no change), and oxynitrides, the interface's own dipole and the other properties are unchecked.", "properties": {"barrier for holes": {"bar": "missed, with an error in a change of 0.63 eV, where 0.5 was allowed and predicting no change gives 1.03", "least_change_taken_as_resolved": "0.65 eV"}}, "failed": {"barrier for electrons": "an error in a change of 1.63 eV, against a bar of 0.50 and 1.60 for predicting no change"}}, "known_limit": "Against 12 measured cases on GaN and SiC, ten of this method's conduction edges were within about 0.8 eV, as often high as low. MgO's was about 3 eV too low, and that of an oxide of Al and Ti 1.5 eV too high. So a change in the barrier for electrons between insulators was no better than predicting none.", "caveats": ["By our own rule, a cell is partly crystallised if its cations' strongest Bragg peak is over half a perfect crystal's. Glassy ones have 0.15 to 0.4 of it, and some lie between.", "The hybrid's gaps of these glasses can miss those of real films by about 2 eV either way. Silica's is 9.9 eV against a measured 8.9 (Afanas'ev and Stesmans, 2000), and MgO's barriers on GaN are 2.3 eV for holes and 0.1 for electrons, against a measured 1.2 and 2.8 (Supardan and colleagues, 2019)."], "quench_ps": 13.8, "partly_crystallised": false, "density_g_cm3": 4.997, "optical_permittivity_zz": 3.734, "gap_ev": {"r2scan": 4.067, "hse06": 5.077, "dielectric_dependent_pbe0": 5.976, "dielectric_dependent_pbe0_with_vibrations": 5.509}, "cations": {"Ge": {"anions_around": 4.25, "median_bond_angstrom": 1.766}, "Y": {"anions_around": 6.444, "median_bond_angstrom": 2.309}}, "largest_force_left_ev_angstrom": 0.048, "structure_from_learned_potential": {"lattice_angstrom": [[11.444, 0.0, 0.0], [0.0, 11.444, 0.0], [0.0, 0.0, 11.444]], "sites_fractional": [["O", 0.6957, 0.5857, 0.1729], ["Y", 0.8179, 0.5207, 0.0148], ["Y", 0.4033, 0.3689, 0.4492], ["Y", 1.0, 0.9934, 0.2977], ["O", 0.1378, 0.2686, 0.8394], ["O", 0.4358, 0.8236, 0.1488], ["O", 0.3929, 0.2368, 0.9028], ["Y", 0.4291, 0.1771, 0.2194], ["Y", 0.5375, 0.879, 0.3269], ["Y", 0.3182, 0.6207, 0.3699], ["O", 0.8027, 0.8902, 0.6282], ["O", 0.2259, 0.6621, 0.191], ["Y", 0.2879, 0.666, 0.9908], ["Y", 0.3834, 0.3972, 0.9908], ["O", 0.2356, 0.5093, 0.9055], ["O", 0.4587, 0.5038, 0.3227], ["O", 0.1677, 0.8199, 0.0008], ["O", 0.2039, 0.4551, 0.3589], ["Y", 0.0544, 0.4397, 0.8937], ["O", 0.5772, 0.0721, 0.8816], ["Y", 0.071, 0.7854, 0.5066], ["Ge", 0.1494, 0.2545, 0.6874], ["O", 0.6911, 0.7817, 0.4369], ["O", 0.0971, 0.1374, 0.3771], ["O", 0.0225, 0.8024, 0.6956], ["Y", 0.669, 0.9434, 0.7708], ["O", 0.2684, 0.177, 0.6299], ["Y", 0.8093, 0.6847, 0.3001], ["O", 0.7543, 0.2105, 0.5545], ["Y", 0.574, 0.6555, 0.5221], ["O", 0.0129, 0.428, 0.0783], ["O", 0.9046, 0.8377, 0.3804], ["Y", 0.6349, 0.2246, 0.9915], ["O", 0.7206, 0.5304, 0.4146], ["O", 0.4351, 0.0323, 0.377], ["O", 0.1842, 0.6359, 0.5383], ["O", 0.561, 0.8299, 0.9181], ["Y", 0.9684, 0.9978, 0.6787], ["O", 0.6642, 0.4853, 0.6396], ["O", 0.3089, 0.2287, 0.3649], ["O", 0.5537, 0.029, 0.6427], ["Y", 0.8526, 0.7152, 0.7567], ["Y", 0.5968, 0.1376, 0.4914], ["O", 0.3318, 0.0042, 0.8567], ["Y", 0.9312, 0.0455, 0.9564], ["O", 0.4435, 0.7515, 0.4221], ["Ge", 0.7926, 0.499, 0.5465], ["O", 0.3122, 0.0401, 0.1152], ["O", 0.987, 0.3609, 0.3207], ["Ge", 0.7937, 0.9058, 0.4731], ["O", 0.1602, 0.4067, 0.6483], ["O", 0.4943, 0.2883, 0.612], ["Y", 0.9756, 0.7789, 0.0101], ["O", 0.9632, 0.6207, 0.8927], ["O", 0.3271, 0.7159, 0.801], ["O", 0.863, 0.1385, 0.2803], ["O", 0.6872, 0.8318, 0.2003], ["O", 0.0142, 0.1985, 0.6367], ["O", 0.8788, 0.6144, 0.594], ["Y", 0.7463, 0.0145, 0.1863], ["O", 0.6271, 0.7399, 0.6852], ["O", 0.7052, 0.6341, 0.9156], ["O", 0.8571, 0.8672, 0.8827], ["O", 0.9197, 0.0184, 0.4879], ["O", 0.516, 0.3236, 0.1105], ["Y", 0.825, 0.2667, 0.7272], ["Y", 0.2518, 0.8681, 0.1772], ["Y", 0.5968, 0.7159, 0.0783], ["Y", 0.0669, 0.5498, 0.2169], ["O", 0.549, 0.275, 0.3576], ["O", 0.9941, 0.6209, 0.3756], ["Y", 0.4647, 0.9716, 0.9996], ["Y", 0.9065, 0.271, 0.1454], ["O", 0.571, 0.0748, 0.1319], ["Y", 0.2532, 0.0553, 0.4606], ["O", 0.877, 0.3821, 0.869], ["Y", 0.5377, 0.6613, 0.8257], ["O", 0.0533, 0.1557, 0.0855], ["O", 0.8965, 0.3886, 0.5613], ["Y", 0.4345, 0.1322, 0.7515], ["Y", 0.2043, 0.8806, 0.7818], ["O", 0.4107, 0.5389, 0.5547], ["Y", 0.2856, 0.5573, 0.6946], ["O", 0.7944, 0.1387, 0.0452], ["O", 0.6417, 0.304, 0.8061], ["O", 0.694, 0.9995, 0.3912], ["O", 0.9264, 0.933, 0.124], ["O", 0.9238, 0.653, 0.1399], ["O", 0.1763, 0.936, 0.5946], ["Y", 0.6155, 0.425, 0.2433], ["O", 0.7474, 0.3637, 0.1047], ["O", 0.4591, 0.5919, 0.0085], ["O", 0.2743, 0.2889, 0.1102], ["Y", 0.2182, 0.1438, 0.9733], ["Y", 0.0605, 0.4854, 0.4895], ["Ge", 0.5604, 0.3876, 0.7089], ["O", 0.1647, 0.8959, 0.3454], ["O", 0.461, 0.4759, 0.7846], ["Y", 0.1605, 0.2804, 0.2635], ["O", 0.0839, 0.0183, 0.8442], ["O", 0.834, 0.0892, 0.7886], ["Y", 0.9161, 0.2143, 0.451]]}, "structure_after_r2scan": {"lattice_angstrom": [[11.487, -0.145, -0.168], [-0.145, 11.661, -0.014], [-0.168, -0.014, 11.126]], "sites_fractional": [["O", 0.6977, 0.5887, 0.17], ["Y", 0.8153, 0.5234, 0.0111], ["Y", 0.4047, 0.3715, 0.4491], ["Y", 0.9995, 0.9973, 0.3001], ["O", 0.1399, 0.2746, 0.8469], ["O", 0.4318, 0.8212, 0.1391], ["O", 0.3974, 0.2339, 0.9046], ["Y", 0.4257, 0.1802, 0.2177], ["Y", 0.5363, 0.8803, 0.3249], ["Y", 0.318, 0.6199, 0.3782], ["O", 0.7988, 0.889, 0.6292], ["O", 0.2269, 0.6669, 0.1957], ["Y", 0.2949, 0.6685, 0.9969], ["Y", 0.3809, 0.3969, 0.9863], ["O", 0.2342, 0.5139, 0.9064], ["O", 0.4712, 0.5147, 0.3358], ["O", 0.1691, 0.8168, 0.9983], ["O", 0.2055, 0.4566, 0.3562], ["Y", 0.0514, 0.4438, 0.8914], ["O", 0.5782, 0.0725, 0.8832], ["Y", 0.0726, 0.7828, 0.5071], ["Ge", 0.1484, 0.2556, 0.6912], ["O", 0.6921, 0.7789, 0.4293], ["O", 0.0973, 0.1403, 0.383], ["O", 0.0192, 0.8039, 0.6954], ["Y", 0.6725, 0.9509, 0.774], ["O", 0.2635, 0.1772, 0.6366], ["Y", 0.816, 0.6835, 0.301], ["O", 0.7533, 0.209, 0.552], ["Y", 0.5771, 0.6438, 0.505], ["O", 0.0204, 0.4269, 0.0809], ["O", 0.9073, 0.8378, 0.3845], ["Y", 0.6298, 0.227, 0.9957], ["O", 0.7282, 0.5271, 0.4103], ["O", 0.4332, 0.0322, 0.3732], ["O", 0.184, 0.6347, 0.5419], ["O", 0.5632, 0.8322, 0.9096], ["Y", 0.9692, 0.9946, 0.6804], ["O", 0.661, 0.4774, 0.6333], ["O", 0.309, 0.2294, 0.3659], ["O", 0.5527, 0.0309, 0.6403], ["Y", 0.8381, 0.7175, 0.7494], ["Y", 0.5941, 0.1372, 0.4862], ["O", 0.3324, 0.0038, 0.8552], ["Y", 0.9333, 0.0456, 0.962], ["O", 0.4444, 0.7526, 0.4201], ["Ge", 0.7933, 0.4927, 0.5498], ["O", 0.3138, 0.0379, 0.114], ["O", 0.9882, 0.3594, 0.3267], ["Ge", 0.7926, 0.9044, 0.4707], ["O", 0.1596, 0.4041, 0.6468], ["O", 0.4907, 0.2866, 0.6122], ["Y", 0.9758, 0.7789, 0.0041], ["O", 0.9561, 0.6182, 0.8903], ["O", 0.3281, 0.7168, 0.8022], ["O", 0.8641, 0.1395, 0.277], ["O", 0.6833, 0.8389, 0.1941], ["O", 0.0117, 0.1963, 0.6433], ["O", 0.8812, 0.6084, 0.5958], ["Y", 0.7437, 0.0172, 0.1832], ["O", 0.6375, 0.721, 0.6758], ["O", 0.702, 0.6361, 0.9118], ["O", 0.8556, 0.8677, 0.88], ["O", 0.9149, 0.0206, 0.4876], ["O", 0.5145, 0.3294, 0.1099], ["Y", 0.8233, 0.2597, 0.7307], ["Y", 0.2519, 0.8705, 0.1789], ["Y", 0.5995, 0.7164, 0.0735], ["Y", 0.0704, 0.5539, 0.2152], ["O", 0.5465, 0.2805, 0.3577], ["O", 0.9968, 0.6228, 0.3756], ["Y", 0.4656, 0.9688, 0.9991], ["Y", 0.9052, 0.2739, 0.1411], ["O", 0.5697, 0.0805, 0.1352], ["Y", 0.2531, 0.0569, 0.4624], ["O", 0.8764, 0.3764, 0.8763], ["Y", 0.5339, 0.6642, 0.816], ["O", 0.055, 0.1573, 0.0923], ["O", 0.8959, 0.386, 0.5674], ["Y", 0.4356, 0.131, 0.7505], ["Y", 0.2036, 0.8779, 0.7861], ["O", 0.409, 0.5411, 0.5599], ["Y", 0.2831, 0.5569, 0.698], ["O", 0.7935, 0.1408, 0.0396], ["O", 0.6434, 0.3014, 0.8074], ["O", 0.6918, 0.9979, 0.3905], ["O", 0.9271, 0.9313, 0.1232], ["O", 0.9255, 0.6532, 0.1368], ["O", 0.1749, 0.9368, 0.597], ["Y", 0.6174, 0.4295, 0.2445], ["O", 0.7477, 0.3661, 0.1085], ["O", 0.4601, 0.5906, 0.0093], ["O", 0.2767, 0.2854, 0.1103], ["Y", 0.2192, 0.1414, 0.9722], ["Y", 0.0567, 0.4825, 0.4885], ["Ge", 0.5602, 0.3857, 0.7117], ["O", 0.1624, 0.9024, 0.345], ["O", 0.4641, 0.471, 0.7895], ["Y", 0.1583, 0.2804, 0.2614], ["O", 0.0862, 0.0176, 0.8516], ["O", 0.834, 0.0839, 0.7876], ["Y", 0.9167, 0.2133, 0.4532]]}, "run_times": ["r²SCAN and HSE06 on the channel's crystal in our DFT code (8 atoms): 8 s on 16 vCPUs (Intel Xeon).", "melt, quench and vibrations of the glass with PET-MAD, 6 runs (102 atoms): 1,871 to 2,414 s each on 4 vCPUs (AMD EPYC).", "r²SCAN relaxation of the glass in our DFT code, 6 runs (102 atoms): 98 to 624 s each on 16 vCPUs (AMD EPYC, Intel Xeon).", "levels of the glass in our DFT code, once with HSE06 and twice with dielectric-dependent PBE0, 6 runs (102 atoms): 243 to 531 s each on 16 vCPUs (AMD EPYC, Intel Xeon).", "melt and quench of the insulator on the channel with PET-MAD, 10 runs (277 atoms): 1,085 to 1,620 s each on 16 vCPUs (AMD EPYC, Intel Xeon).", "r²SCAN relaxation of the stack in our DFT code, 10 runs (373 atoms): 204 to 684 s each on 16 vCPUs (AMD EPYC, Intel Xeon)."]}